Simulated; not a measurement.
{"formula": "RbBr", "space_group": "Fm-3m", "property": "the electronic and static permittivities, Born charges and optical vibrations at Γ", "method": {"name": "the dielectric response, starting from the crystal as relaxed in r²SCAN+rVV10", "program": "our DFT code", "run_in": "r²SCAN+rVV10", "as_run": ["Our DFT code calculated the response to a field by perturbation theory in r²SCAN, and the vibrations at Γ from displacements in r²SCAN+rVV10, for the relaxed crystal."], "by_quantity": ["birefringence: r²SCAN, of the electrons alone, at long wavelengths; in size", "electronic permittivity: r²SCAN", "refractive index: r²SCAN, of the electrons alone, at long wavelengths"], "in_general": "Perturbation theory gives the electronic permittivity and, except in most magnets, the Born charges. Where it can't take the ground state's functional, another stands in. Harmonic vibrations give the ions' part. Against measurements, r²SCAN's electronic permittivity was typically 5% off (HSE06's 2%), at worst 31% high or 66% low, and the top frequency 3%. Across 120 crystals, r²SCAN's static permittivity was typically 4% off below 20, and 21% above. Our DFT code gives the electrons' response and force constants. A repeat uses VASP. Our own scripts take slopes where runs give only forces or Berry phases, impose symmetry and sum rules, find the modes, and apply Gonze and Lee's formulas."}, "notes": ["Our DFT code calculated the response to a field by perturbation theory in r²SCAN, and the vibrations at Γ from displacements in r²SCAN+rVV10, for the relaxed crystal."], "values": {"electronic_permittivity": "2.45 (in r²SCAN)", "static_permittivity": 4.5, "refractive_index": "1.565 (in r²SCAN)", "birefringence": "0 (in r²SCAN)", "lowest_optical_vibration_at_Γ_in_cm⁻¹": 96, "highest_vibration_at_Γ_without_the_longitudinal_shift_in_cm⁻¹": 96, "highest_vibration_at_Γ_with_the_longitudinal_shift_in_cm⁻¹": 130}, "structure": {"cell": {"a": 6.847}, "sites": [["Rb", "4a", 0, 0, 0], ["Br", "4b", 0.5, 0.5, 0.5]], "relaxed_in": "r²SCAN+rVV10", "starting_structure": "a measured one from the Crystallography Open Database"}, "notes_on_the_results": {"notes": ["Electronic permittivity ε∞, with the ions held: 2.45. Well below the gap and above the vibrations, the mean gives a refractive index of 1.565.", "Born charges in e, as means over directions: Rb +1.13, Br −1.13.", "Static permittivity, with the ions free and the cell held: 4.53. The ions' part comes from the vibration at 96 cm⁻¹, whose kinetic energy is 52% Br and 48% Rb.", "Optical vibrations at Γ, without the longitudinal shift, in cm⁻¹: 96* (×3). Those marked * are infrared-active. With the field that a long polar wave brings, the highest frequency in any direction is 130 cm⁻¹."]}, "run_times": {"this_calculation": ["Our DFT code, r²SCAN+rVV10 finite-difference Γ-point phonons with their ground state (2 atoms, 5×5×5 k-mesh): 16 s on 4 vCPUs (Intel Xeon).", "Our DFT code, r²SCAN DFPT permittivity and Born charges with their ground state (2 atoms, 5×5×5 k-mesh, 6×6×6 k-mesh for the field's response in a reduced basis): 17 s on 4 vCPUs (Intel Xeon).", "Together these used 2.2 vCPU-minutes."]}}